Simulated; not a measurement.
{"formula": "Zr3Fe", "space_group": "Pnma", "property": "electric field gradients and quadrupole couplings", "method": {"name": "r²SCAN", "program": "dft", "known_error": "In our tests on 74 crystals, none a known magnet or with a U, 83 quadrupole couplings lay typically 10% from the measured ones, but small ones can be far off, and in four salts with nearly degenerate d orbitals Fe's Mössbauer splittings were mostly 1.6 to 3 times too large."}, "notes": ["The gradients are for atoms at rest. Vzz is the tensor's principal value of largest size. A coupling is the size of eQVzz/h, for the isotope's tabulated quadrupole moment Q (Stone, IAEA, INDC(NDS)-0833, 2021). A site's number counts its element's sites in the structure's order.", "The gradients are those of the magnetic state, whose order, uneven filling of the orbitals or slight distortion can give a site a gradient or an asymmetry that the structure's symmetry forbids. Where it makes a site's atoms differ, the largest is given. An NQR line leaves out the hyperfine field of that order, which would split it.", "The remaining notes are on the crystal's structure and ground state.", "r²SCAN puts the magnetic metals Cr, Fe and Co too low in energy beside many of their compounds, so one that has been made can seem unstable, most of all where that element is among its competing phases.", "r²SCAN can give a metal moments that are too large, or that the real one lacks, and can choose the wrong order."], "caution": "Some of these results are doubtful; see the notes after them.", "structure": {"cell": {"a": 6.195, "b": 9.033, "c": 5.777}, "sites": [["Zr", "4c", 0.0399, 0.25, 0.1445], ["Zr", "8d", 0.178, 0.0624, 0.6724], ["Fe", "4c", 0.3877, 0.25, 0.9321]], "relaxed_in": "r²SCAN", "starting_structure": "a calculated one from the Alexandria database"}, "values": {"sites": {"Zr1": {"Vzz_1e21_V_per_m2": -4.59, "asymmetry": 0.17, "Vzz_axis": "towards a neighbouring Fe", "isotope": "91Zr", "quadrupole_coupling_size_MHz": 19.5, "highest_NQR_line_MHz": 5.83}, "Zr2": {"Vzz_1e21_V_per_m2": -5.3, "asymmetry": 0.97, "isotope": "91Zr", "quadrupole_coupling_size_MHz": 22.5, "highest_NQR_line_MHz": 5.99}, "Fe": {"Vzz_1e21_V_per_m2": 6.31, "asymmetry": 0.4}}}, "ground_state": {"method": "r²SCAN", "program": "dft", "energy_above_hull_meV_per_atom": 113, "magnetic_order": "antiferromagnetic"}, "notes_on_the_results": {"notes": ["At Fe, a coarser mesh of k-points may change the gradient by up to a quarter, or by 0.04 × 10²¹ V/m² where it is small.", "Where the asymmetry is near 1, Vzz's sign and axis say little.", "The remaining notes are on the crystal's structure and ground state.", "Another structure of this formula, a measured one (COD 1527778) in space group Cmcm, lies 32 meV per atom below the crystal."]}, "run_times": {"this_property": ["r²SCAN single point with electric field gradients, 2 runs (32 atoms, spin-polarised): 63 s (144 k-points) and 98 s (96 k-points) on 16 vCPUs."]}}